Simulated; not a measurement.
{"formula": "Hf5Fe4Ru", "space_group": "P4/mmm", "property": "plasma frequency and Fermi velocity", "method": {"name": "r²SCAN", "program": "The DFT code and BoltzTraP2 26.3.1", "known_error": "In our tests on 28 metals, its plasma frequencies missed the measured ones by 13% in the median and were mostly too high, most of all in the magnets Fe and FeSn, at 1.7 and 2.6 times the measured."}, "notes": ["BoltzTraP2 interpolated the bands from 330 irreducible k-points. The sums over the Fermi surface are at 300 K, without spin–orbit coupling. The plasma frequency is Drude's, unscreened. All electrons are taken to have one mean free path λ, which isn't calculated. Correlations that make electrons heavier are left out.", "These are the figures of the magnetic order that is given, and can change much with that order.", "The remaining notes are on the crystal's structure and ground state.", "r²SCAN puts the magnetic metals Cr, Fe and Co too low in energy beside many of their compounds, so one that has been made can seem unstable, most of all where that element is among its competing phases.", "r²SCAN can give a metal moments that are too large, or that the real one lacks, and can choose the wrong order."], "values": {"plasma_frequency_eV": 3.24, "rms_fermi_velocity_1e5_m_per_s": 5.0, "resistivity_times_mean_free_path_1e-16_ohm_m2": 25.0, "lowest_plasma_frequency_eV": 2.34, "highest_plasma_frequency_eV": 3.6, "resistivity_times_mean_free_path_along_best_axis_1e-16_ohm_m2": 20.2, "resistivity_times_mean_free_path_along_worst_axis_1e-16_ohm_m2": 48.0}, "structure": {"cell": {"a": 3.169, "c": 15.673}, "sites": [["Hf", "1a", 0, 0, 0], ["Hf", "2g", 0, 0, 0.1977], ["Hf", "2g", 0, 0, 0.3954], ["Fe", "2h", 0.5, 0.5, 0.0992], ["Fe", "2h", 0.5, 0.5, 0.2975], ["Ru", "1d", 0.5, 0.5, 0.5]], "relaxed_in": "r²SCAN", "starting_structure": "a calculated one from the Alexandria database"}, "ground_state": {"method": "r²SCAN", "program": "dft", "energy_above_hull_meV_per_atom": 52, "magnetic_order": "antiferromagnetic"}, "notes_on_the_results": {"notes": ["The plasma frequency is 3.60 eV in the ab plane and 2.34 along c, with a root mean square of 3.24. On their own k-mesh, these sums have 0.25 states per eV and atom at the Fermi level.", "The resistivity times λ is 20.2 × 10⁻¹⁶ Ω m² in the ab plane and 48.0 along c, with a harmonic mean of 25.0."]}, "run_times": {"this_property": ["r²SCAN single point with band energies, 5 runs (10 atoms, 576 k-points, spin-polarised): from 39 s (bands at 63 k-points) to 80 s (bands at 320 k-points) on 16 vCPUs (AMD EPYC), summing to 4.8 min.", "BoltzTraP2, band interpolation and Boltzmann transport, 3 runs (10 atoms, 18 bands): from 6 s (63 irreducible k-points) to 9 s (144 irreducible k-points) on 4 vCPUs (AMD EPYC), summing to 21 s.", "Together these used 77 vCPU-minutes."]}}